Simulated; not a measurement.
{"property": "capture of carriers at a defect's level", "host": "rutile GeO₂", "formula": "GeO2", "space_group": "P4_2/mnm", "defect": "Fe on a site of Ge", "symbol": "Fe_Ge", "level": "(+1/0)", "series": ["Capture at the levels of Fe_Ge in rutile GeO₂", "Capture at the (+1/0) level of Fe_Ge in rutile GeO₂, alone and with a neighbouring defect", "Capture at the (+1/0) level of defects on a site of Ge in rutile GeO₂", "Capture at the (+1/0) level of Fe on a cation's site, in several hosts"], "method": "Every value is calculated by DFT, and not measured, in our plane-wave PAW DFT code. Each is under its method's name: the screened hybrid HSE06; DD-r²SCAN, which is r²SCAN with a share of 1/ε∞ = 0.249 of unscreened exact exchange; the middle-range hybrid HISS; or plain r²SCAN, whose gap is too narrow. The cell has 144 sites, on r²SCAN's lattice, with one mean-value k-point and smooth cutoffs centred on 510 eV (HSE06 and HISS) and 540 eV (DD-r²SCAN and r²SCAN). Each charge's start came from a search of many sites, shapes and spins in r²SCAN and HSE06. HSE06 relaxed those starts. To find two states that a downhill path joins, one charge's structure is then given the other charge and relaxed. Each method relaxed both states at those spins, and followed each along the line through the minima, with closed shells kept unpolarised. Lower electronic states were searched for at both minima's structures, and not at the other points. The points take a looser SCF tolerance than the default, which moved a test's energy by under 0.2 meV. Where the carrier leaves its orbital on the defect, the difference of the two curves is extended as a straight line. Levels have Kumagai and Oba's correction (Phys. Rev. B 89, 195205), and count from that method's own band edges. The ions beyond the cell are added, as a second vibration that a point charge displaces, to the relaxation energies, Huang–Rhys factors, light, barriers and cross-sections. Cross-sections follow Alkauskas, Yan and Van de Walle (Phys. Rev. B 90, 075202), on each method's anharmonic curves. All take HSE06's electron–phonon coupling with the bands within 26 meV of the edge, uncorrected for the cell's charge, and a point charge's Sommerfeld factor at HSE06's harmonic mean mass. That analysis is by our own code. There is no spin–orbit coupling, dispersion term, vibrational entropy or narrowing of the gap by vibrations.", "lab_check": {"result": "This kind missed most of the marks that were set before it was compared with measurements. Only its levels passed. The figures are HSE06's, mostly for Si, Ge and GaN, and no gate oxide or silicon nitride was checked.", "levels": "Passed in HSE06 and DD-r²SCAN, and missed in the other two. 55 of 57 were found, and missed by 0.13 eV on average (10% of the gap), and by up to 0.67. DD-r²SCAN's missed by 0.13, HISS's by 0.18 and r²SCAN's by 0.28. Differences within a host missed by 0.14 eV, which is 90% of their mean size, though those over 0.2 eV had the right sign in 93% of pairs. The only three in oxides (Ga₂O₃ and ZnO) were all about 0.4 eV too shallow (34 to 71% of their depth). HSE06's gaps of GaN and AlN are 8% too narrow, and the other hybrids' 5 to 16% too wide. Oxides' gaps may be further off.", "relaxation_energies": "Missed. 20 were too large by 0.17 eV on average (53% of the measured mean), as an offset and not a factor, and the other hybrids' were larger still. In GaN about 0.07 eV of that comes from how the measured ones are defined. Changes within a host were good to 28%, and those over 0.1 eV had the right sign in 96% of pairs. Ten phonon energies were 37% too low, largely as they leave out the ions beyond the cell.", "light": "Missed. All 16 energies were too low, by 0.45 eV on average (17%; DD-r²SCAN's missed by 12% and HISS's by 11%) and by up to 1.3 in ZnO, though changes over 0.2 eV within a host all had the right sign. Ten widths in GaN were within 11% on average, but their order was unreliable.", "cross_sections": "Missed badly. 30 of 44 got a value. The 16 that release under three times their relaxation energy were off by a median factor of 10, and by up to 10⁵. The other 14 were off by a median factor of about 6,000, and by up to 10¹⁰ or more, nearly all too low, as were all 7 at attractive centres.", "barriers": "Missed. The cross-sections' own had a value for only 11, which missed by 0.02 eV on average, or as much as their size. Of the 16 classical barriers on the curves, 8 were under 0.1 eV, and the rest were 0.12 to 2.3 eV. So a high barrier or a small cross-section here doesn't show that the real capture is slow."}, "known_error": "A random sample, of 69 levels of 25 defects, was repeated in HSE06 in a cell about twice as large, at one k-point. In gaps over 2 eV the levels moved by 0.3% of the gap on average, the relaxation energies by 1.5% of their mean and the barriers by 5% of theirs. In narrower gaps those were 1.3%, 7% and 27%, the last mostly in a few cases. Cross-sections typically moved under twofold, but at worst by over 10⁵ (in Ge). By the later, fuller set of those repeats, about one in nine distances between the minima, and one in seven Huang–Rhys factors, moved by 10% or more. Searching 26 crossings in all coordinates changed their barriers by about 20% of their mean, and lowered 5 by over 0.1 eV. In a small cell, VASP's HSE06 repeated 172 sums of the two relaxation energies to 0.3% of their mean in the wider gaps, and to 0.5% in the narrower. In one more it ended in another electronic state, and was 55% higher. A barrier that rests on an extended curve is rough. Searching 47 defects again, with three times the random moves, found a state that was over 0.1 eV lower at 5 of their 154 stable charges (3%), all in oxides.", "definitions": "Q is the mass-weighted distance along the straight line from the higher charge's minimum (x = 0) to the lower's (x = 1). A charge's relaxation energy is its energy at the other's structure above its own minimum. Its phonon energy is from the cell's curvature along Q about that minimum, and its Huang–Rhys factor counts the phonons in its relaxation. A barrier on the curves is the least classical energy at which the two states meet, with the carrier at its band's edge. Tunnelling or a crossing off the line can make a real activation energy far lower, and a repulsive centre's field adds to it. Marcus's is (released − λ)²/4λ, for the mean relaxation energy λ, where the two are within twofold. A capture is inverted if it releases more than the final charge's relaxation energy. Light's energies are vertical ones, between the level and that band's edge. They're given where they lie in the gap and both charges keep the carrier on the defect, and don't show that it glows. A width is at half height, for a Gaussian. It takes one vibration along the line for all those in the cell, and so is narrower than they would give wherever soft and stiff ones both take part. A cross-section is for direct capture by many phonons alone, into one final structure, and is the coefficient over √(3kT/m), with the density-of-states mass. It leaves out capture through excited or hydrogen-like states, other vibrations, Auger capture and light, so a real one can be far larger. The carrier is taken to be in its band, though many oxides trap holes by themselves. A host's atom between the sites, with an empty site beside it, has sometimes just swung aside by about 1 Å, with its bonds whole. A small v is a vacancy.", "notes_with_values_in_HSE06_unless_they_name_another_method": ["Some of these results are doubtful; see the notes after them."], "band_gap_eV": {"HSE06": 3.77, "DD-r²SCAN": 5.0, "HISS": 5.04, "r²SCAN": 2.5}, "level_above_valence_band_eV": {"HSE06": 0.2, "DD-r²SCAN": 0.74, "HISS": 0.34, "r²SCAN": -0.1}, "distance_between_the_minima_u½Å": {"HSE06": 1.0, "DD-r²SCAN": 1.03, "HISS": 1.05, "r²SCAN": 0.93}, "longest_move_of_an_atom_Å": {"HSE06": 0.05, "DD-r²SCAN": 0.05, "HISS": 0.05, "r²SCAN": 0.04}, "part_of_each_relaxation_energy_from_ions_beyond_the_cell_eV": 0.32, "states": [{"charge": 1, "net_spin_μB": 3, "structure_in_HSE06": "One Fe lies on a 6-fold site of Ge, with 6 O at 1.84 to 1.87 Å.", "relaxation_is_a_rough_one_from_an_extended_curve_in": "r²SCAN", "relaxation_energy_eV": {"HSE06": 0.63, "DD-r²SCAN": 0.63, "HISS": 0.67, "r²SCAN": 0.58}, "phonon_energy_meV": {"HSE06": 50, "DD-r²SCAN": 49, "HISS": 51, "r²SCAN": 50}, "Huang_Rhys_factor": {"HSE06": 9.6, "DD-r²SCAN": 9.8, "HISS": 10.0, "r²SCAN": 8.7}}, {"charge": 0, "net_spin_μB": 2, "structure_in_HSE06": "One Fe lies on a 6-fold site of Ge, with 6 O at 1.87 to 1.88 Å.", "relaxation_energy_eV": {"HSE06": 0.66, "DD-r²SCAN": 0.66, "HISS": 0.7, "r²SCAN": 0.61}, "phonon_energy_meV": {"HSE06": 53, "DD-r²SCAN": 52, "HISS": 54, "r²SCAN": 53}, "Huang_Rhys_factor": {"HSE06": 9.8, "DD-r²SCAN": 10.0, "HISS": 11.0, "r²SCAN": 8.9}}], "electron_capture": {"reaction": "Fe_Ge(+1) + e⁻ → Fe_Ge(0)", "centre": "attractive", "energy_released_eV": {"HSE06": 3.58, "DD-r²SCAN": 4.26, "HISS": 4.7, "r²SCAN": 2.61}, "barrier_on_the_curves_eV": {"HSE06": "over 2.5", "DD-r²SCAN": "over 2.5", "HISS": "over 2.5"}, "Marcus's_barrier_eV": {"HSE06": "over 2.5", "DD-r²SCAN": "over 2.5", "HISS": "over 2.5", "r²SCAN": 1.71}, "emitted_light_eV": {"HSE06": 2.92, "DD-r²SCAN": 3.6, "HISS": 4.0, "r²SCAN": 2.0}, "its_width_at_0_K_eV": {"HSE06": 0.51, "DD-r²SCAN": 0.51, "HISS": 0.53, "r²SCAN": 0.5}, "absorbed_light_that_frees_the_carrier_eV": {"DD-r²SCAN": 4.9}, "doubts_on_the_cross_section": "In HSE06 the capture releases over three times its relaxation energy, where one vibration gives far too little, and other routes usually take over. An attractive centre often captures much faster through its hydrogen-like states.", "direct_multiphonon_cross_section_at_300_K_cm²": {"HSE06": "under 1e-24", "DD-r²SCAN": "under 1e-24", "HISS": "under 1e-24", "r²SCAN": "under 1e-24"}, "in_HSE06": {"coupling_eV_per_u½Å": 0.021, "coupling_taken_at": "Fe_Ge(+1)", "Sommerfeld_factor_at_300_K": 6.5}}, "hole_capture": {"reaction": "Fe_Ge(0) + h⁺ → Fe_Ge(+1)", "centre": "neutral", "energy_released_eV": {"HSE06": 0.2, "DD-r²SCAN": 0.74, "HISS": 0.34, "r²SCAN": -0.1}, "barrier_on_the_curves_eV": {"HSE06": 0.08, "DD-r²SCAN": 0.0, "HISS": 0.04}, "Marcus's_barrier_eV": {"HSE06": 0.08, "DD-r²SCAN": 0.0, "HISS": 0.04, "r²SCAN": 0.2}, "emitted_light_eV": {"DD-r²SCAN": 0.1}, "absorbed_light_that_frees_the_carrier_eV": {"HSE06": 0.85, "DD-r²SCAN": 1.4, "HISS": 1.04, "r²SCAN": 0.5}, "doubts_on_the_cross_section": "The coupling along the line is very weak, as it is where symmetry forbids it, so other vibrations, or a band just past the edge, may carry the capture.", "direct_multiphonon_cross_section_at_300_K_cm²": {"HSE06": 8.9e-23, "DD-r²SCAN": 1.3e-21, "HISS": 3.2e-22, "r²SCAN": "under 1e-24"}, "its_range_among_the_hybrids_in_decades": 1.2, "in_HSE06": {"coupling_eV_per_u½Å": 0.0, "coupling_taken_at": "Fe_Ge(+1)", "Sommerfeld_factor_at_300_K": 1.0, "coefficient_at_300_K_cm³_per_s": 9.2e-16, "cross_section_cm²": {"150 K": 1e-22, "450 K": 9.7e-23}, "its_activation_energy_near_300_K_eV": 0.0}}, "agreement_between_methods": {"the_level_lies": {"in the gap's lower half": "HSE06, DD-r²SCAN and HISS", "outside the gap": "r²SCAN"}, "the_lower_barrier_on_the_curves_is": {"the hole's": "HSE06, DD-r²SCAN, HISS and r²SCAN"}, "the_electron's_capture_is": {"inverted": "HSE06, DD-r²SCAN, HISS and r²SCAN"}, "the_hole's_capture_is": {"not inverted": "HSE06, HISS and r²SCAN", "inverted": "DD-r²SCAN"}, "range_of_λ_among_the_hybrids_as_percent_of_its_mean": 6}, "atoms_in_HSE06": {"orbital_that_takes_the_carrier": "By Löwdin's projections at x = 0.5 and one k-point, which can make like atoms differ, it has 88% on Fe1 (mostly d), and 0% on the half of the atoms that is furthest from the defect.", "bonds_and_near_distances_that_change_most_Å_from_+1_to_0": ["Ge1–O4 1.973 → 1.914", "Ge3–O3 1.973 → 1.914", "Ge2–O1 1.973 → 1.914", "Ge4–O2 1.973 → 1.914", "O8–Ge3 1.880 → 1.920", "Ge1–O7 1.880 → 1.920"], "columns": "atom | place at x = 0, in Å from the defect's middle | move to x = 1, in Å | moments at x = 0 and 1, in μB | Bader charges likewise", "nearest_atoms": ["Fe1 | 0.00 0.00 0.00 | 0.00 0.00 0.00 | 2.76 1.86 | 2.09 1.94", "O1 | -0.84 -0.84 -1.40 | -0.01 -0.01 -0.03 | 0.05 0.02 | -1.13 -1.20", "O2 | 0.84 0.84 -1.40 | 0.01 0.01 -0.03 | 0.05 0.02 | -1.13 -1.20", "O3 | -0.84 -0.84 1.40 | -0.01 -0.01 0.03 | 0.05 0.02 | -1.13 -1.20", "O4 | 0.84 0.84 1.40 | 0.01 0.01 0.03 | 0.05 0.02 | -1.13 -1.20", "O5 | -1.32 1.32 0.00 | 0.00 0.00 0.00 | 0.00 0.02 | -1.16 -1.21", "O6 | 1.32 -1.32 0.00 | 0.00 0.00 0.00 | 0.00 0.02 | -1.16 -1.21", "Ge1 | 2.23 2.23 1.43 | -0.03 -0.03 0.00 | 0.00 0.00 | 2.63 2.63", "Ge2 | -2.23 -2.23 -1.43 | 0.03 0.03 0.00 | 0.00 0.00 | 2.63 2.63", "Ge3 | -2.23 -2.23 1.43 | 0.03 0.03 0.00 | 0.00 0.00 | 2.63 2.63", "Ge4 | 2.23 2.23 -1.43 | -0.03 -0.03 0.00 | 0.00 0.00 | 2.63 2.63", "O7 | 3.56 3.56 1.44 | -0.01 -0.01 0.00 | 0.00 0.00 | -1.32 -1.32", "O8 | -3.56 -3.56 1.44 | 0.01 0.01 0.00 | 0.00 0.00 | -1.32 -1.32"]}, "curves_in_HSE06": {"columns": "x | Q in u½Å | the cell's energy in eV above its own minimum, of Fe_Ge(+1) | of Fe_Ge(0). Brackets mark a point that the curve leaves out, as one charge's electrons are changing their state there or before it, and a dash one that wasn't obtained.", "points": ["-2.92 | -2.93 | 2.602 | 4.933", "-2.14 | -2.15 | 1.400 | 3.196", "-1.40 | -1.41 | 0.599 | 1.883", "-0.67 | -0.68 | 0.139 | 0.926", "0.00 | 0.00 | 0.000 | 0.334", "0.25 | 0.25 | 0.019 | 0.189", "0.50 | 0.50 | 0.077 | 0.084", "0.75 | 0.75 | 0.173 | 0.021", "1.00 | 1.00 | 0.307 | 0.000", "1.64 | 1.65 | 0.827 | 0.143", "2.32 | 2.33 | 1.434 | 0.606", "2.99 | 3.00 | 2.051 | 1.407", "3.69 | 3.70 | 3.047 | 2.608"]}, "host_crystal": {"primitive_cell_Å": ["0.0000 0.0000 2.8701", "4.4116 0.0000 0.0000", "0.0000 4.4116 0.0000"], "supercell_matrix": [[3, 0, 2], [-3, 2, 0], [-3, 0, 2]], "nearest_image_Å": 12.3, "means_over_directions_in_r²SCAN": {"optical_permittivity": 4.02, "static_permittivity": 13.1, "mean_longitudinal_optical_phonon_meV": 91}, "masses_of_one_band_and_valley_in_HSE06": {"electron": {"density_of_states": 0.27, "harmonic_mean": 0.27}, "hole": {"density_of_states": 1.3, "harmonic_mean": 1.3}}}, "notes_on_the_results": {"notes_with_values_in_HSE06_unless_they_name_another_method": ["In r²SCAN the level lies outside the gap, so one of the two charges would give up its carrier to a band."]}, "run_times": ["HSE06 relaxation and search for lower electronic states in our DFT code, 3 runs (144 atoms): 30 to 31 s each on one H100.", "HSE06 in our DFT code: both charges' relaxations, the points of both curves, and the searches for lower electronic states (144 atoms): 220 s on one H100.", "HSE06 relaxation of the perfect supercell, and band edges in the primitive cell, in our DFT code (144 atoms): 15 s on one H100.", "HSE06 electron–phonon couplings with the band edges in our DFT code (144 atoms): 78 s on one H100.", "DD-r²SCAN in our DFT code: both charges' relaxations, the points of both curves, and the searches for lower electronic states (144 atoms): 285 s on one H100.", "DD-r²SCAN relaxation of the perfect supercell, and band edges in the primitive cell, in our DFT code (144 atoms): 16 s on one H100.", "HISS in our DFT code: both charges' relaxations, the points of both curves, and the searches for lower electronic states (144 atoms): 284 s on one H100.", "HISS relaxation of the perfect supercell, and band edges in the primitive cell, in our DFT code (144 atoms): 26 s on one H100.", "r²SCAN in our DFT code: both charges' relaxations, the points of both curves, and the searches for lower electronic states (144 atoms): 950 s on 32 vCPUs (AMD EPYC 9755).", "r²SCAN relaxation of the perfect supercell, and band edges in the primitive cell, in our DFT code (144 atoms): 33 s on 32 vCPUs (Intel Xeon)."]}